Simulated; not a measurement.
{"formula": "WCoRu2", "space_group": "P4/mmm", "property": "optical response and colour of a metal", "method": {"name": "r²SCAN", "program": "dft", "known_error": "In our tests on 21 metals, its reflectance near 633 nm missed the measured one by 4 percentage points in the median, but by 19 to 28 in copper, TiN and AuAl₂, and in an earlier test by 38 in VN."}, "notes": ["The spectrum is that of independent particles, without local fields or spin–orbit coupling. The free electrons' damping isn't calculated, but taken as 0.1 eV. The transitions between bands are smeared by 0.1 eV, and their lifetimes, which would smooth peaks and dips, are left out.", "A reflectance is a flat surface's at normal incidence, and the colour is that of its mirror reflection in daylight. They and ε are means over polarisations. The film is free-standing and has that mean ε, and the sunlight is AM1.5G. The sphere is far smaller than the wavelength, and a value for a range is a mean over photon energy.", "These are the figures of the magnetic order that is given, and can change much with that order. The plasma energy and colour can be far off if the moments are false. Its magnetic order, with its orbitals, has less symmetry than the structure, and so adds to any difference between polarisations. Domains, or warmth, would average that part out.", "The lowest plasmon is taken as the first energy at which ε₁ rises through zero with an ε₂ under 2, or under 5 if that zero is sharp. The strongest peak of energy loss can lie far higher. Over 8 eV ε₁ often grazes zero, so the plasmon can be many eV wide, and another zero could have counted. Its energy hasn't been tested against measurement.", "The remaining notes are on the crystal's structure and ground state.", "r²SCAN puts the magnetic metals Cr, Fe and Co too low in energy beside many of their compounds, so one that has been made can seem unstable, most of all where that element is among its competing phases.", "r²SCAN can give a metal moments that are too large, or that the real one lacks, and can choose the wrong order."], "caution": "The crystal's structure or ground state is in some doubt; see the notes after the results.", "values": {"unscreened_plasma_energy_of_free_electrons_eV": 5.05, "least_unscreened_plasma_energy_over_polarisations_eV": 4.44, "polarisation_of_plasmon_and_onset": "along c", "lowest_plasmon_eV": 10.6, "interband_onset_eV": null, "reflectance_percent": {"450 nm": 67, "550 nm": 68, "633 nm": 69, "650 nm": 69}, "permittivity_at_633_nm": {"ε1": -4.6, "ε2": 51}, "interband_ε2": {"0.5 eV": 85, "0.75 eV": 58, "1 eV": 55, "1.25 eV": 62, "1.5 eV": 61, "2 eV": 49, "3 eV": 31, "5 eV": 11}, "plasmonic_quality_−ε1/ε2_at_633_nm": 0.09, "colour_CIELAB": {"L*": 86, "a*": 1, "b*": 1, "C*": 1}, "sunlight_absorbed_by_an_opaque_piece_percent": 31, "daylight_through_a_10_nm_film_percent": 8, "width_of_hyperbolic_range_eV": 0.0, "absorption_of_a_small_sphere_in_water_um2_per_um3": {"400 to 700 nm": 6.7, "700 to 1350 nm": 2.3}, "mean_interband_ε2_from_800_to_2500_nm": 61}, "structure": {"cell": {"a": 3.78, "c": 3.721}, "sites": [["W", "1a", 0, 0, 0], ["Co", "1c", 0.5, 0.5, 0], ["Ru", "2e", 0, 0.5, 0.5]], "relaxed_in": "r²SCAN", "starting_structure": "a calculated one from the Alexandria database"}, "ground_state": {"method": "r²SCAN", "program": "dft", "energy_above_hull_meV_per_atom": 86, "magnetic_order": "antiferromagnetic", "kind_of_order_is_decided_in_this_method": false}, "notes_on_the_results": {"notes": ["The free electrons' plasma energy is 5.05 eV (4.8 across c and 5.5 along c). The plasmon is given for light polarised along c, where the crystal conducts best. That polarisation's ε₁ first rises through zero at 0.74 eV, but with an ε₂ of 58 that is too damped to count as a plasmon. The lowest zero that is sharp, or has little loss, is the plasmon at 10.60 eV.", "For light polarised along c, the ε₂ of the transitions between bands is already over 1 at 0.3 eV, the lowest energy that is looked at, so no onset is given. A clear window, in which it stays under 1 just above the plasmon, is looked for only where the plasmon lies under 5 eV.", "At 633 nm, by axis, ε is −2.6 + 53i across c and −8.5 + 45i along c. Depending on the polarisation, the reflectance runs from 67 to 70%, a contrast of 3 points.", "The absorption of a small sphere of it in water has no strong, clear peak between 0.5 and 5 eV, but rises to 31 μm² per μm³ by 5 eV. The sphere's plasmon needs ε₁ near −3.5 and a small ε₂.", "From 1.44 eV to 1.99 eV, ε₁ is negative for one polarisation and positive for another, and that is the widest of several such stretches. But to count as hyperbolic it has to be larger in size than ε₂ in both, and no such range is 0.05 eV wide. Within that stretch it comes nearest at 1.67 eV, where ε is 5.4 + 57i across c and −8.2 + 57i along c.", "The remaining notes are on the crystal's structure and ground state.", "The magnetic order is undecided, since the lowest states are too close to rank with confidence.", "In its magnetic order, a distortion strains the crystal by up to 0.3%, which is averaged out in the structure that is given."]}, "run_times": {"this_property": ["r²SCAN single point with independent-particle optics (8 atoms, 2,000 k-points, 139 bands, k·p interpolation between the k-points, spin-polarised): 3.5 min on 16 vCPUs (AMD EPYC)."]}}